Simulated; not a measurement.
{"material": "amorphous SiO₂/largely crystalline HfO₂ with an oxide layer of 50% Dy and 50% Lu", "family": "dipole layers between amorphous silica and largely crystalline hafnia", "design": {"dopant": "Lu", "codopant": "Dy", "share": 50}, "added_cations_1e14_per_cm2": {"Dy": 3.63, "Lu": 3.63}, "method": "Learned potentials made this structure. NEP89 quenched the two films, and PET-MAD relaxed them, and then, with every mass set to 25 u, melted the middle of the stack at 5000 K, held it at 3200 K for 4.5 ps, cooled it to 1400 K in 9 ps and then to 100 K, and relaxed it. r²SCAN in our DFT code at 500 eV (PAW, Γ point, dipole correction) then relaxed it for up to 12 steps, towards 0.12 eV/Å. Atoms tagged 0 stayed where the potentials put them, and those tagged 2 moved as one body. The undoped stacks' and crystalline oxides' values were calculated beforehand in our DFT code, with the same PAW files. A threshold shift is the vacuum step of a blank, which is the same stack with a layer of HfO₂, less this stack's. The learned potential is poor for open 4f shells, so it melted Y in place of Dy, and only the DFT relaxation tells the two apart. There Dy is trivalent, with its 4f electrons held in the core, so their levels are left out of the gap.", "check_against_measurements": "This method missed its check: for six elements, differences between mean shifts were 0.32 V off, where 0.25 was allowed and predicting no change gives 0.44. That supports a large change's direction, and not its size. The other quantities are unchecked. Measured with Dy alone, in other stacks: about −0.25 V from a 1 nm cap, of which an unknown share reached the interface (Van Elshocht et al., Journal of Vacuum Science and Technology B 27, 209, 2009). No measured shift was compared for Lu.", "limits": "There is no silicon channel, gate metal or fixed charge, and the layer was put at the interface by hand. The potentials have no explicit long-range electrostatics. PET-MAD's energies favour large dipoles more than r²SCAN's do, so it probably exaggerates differences between layers. The slab's free faces can set its gap. The melt's height is fixed by an assumed volume for each oxide, which the added thickness mostly repeats.", "note": "This is one small glass. Its step scatters from glass to glass by 0.6 to 1.2 V, depending on the layer, so only the mean of many is a prediction. A state's shares are as our DFT code divides it among the atoms, and another division would give other shares.", "caution": "Some of these results are doubtful; see the notes after them.", "zero_of_the_shifts": "The blank only adds HfO₂ to HfO₂, which should shift nothing, yet its vacuum step lies 0.26 ± 0.05 V from that of the stack with no layer, for an unknown cause. So the zero of these shifts is unsure by about that much, and those from the blank were mostly more negative than the measured ones.", "threshold_shift_of_all_cells_V": {"mean": -0.386, "standard_error": 0.072, "cells": 128, "mean_from_the_stack_with_no_layer": -0.121}, "r2SCAN": {"vacuum_step_hafnia_less_silica_eV": -1.015, "slab_gap_eV": 4.26, "highest_filled_state_shares": {"O": 0.94, "Si": 0.0, "Hf": 0.05, "Lu": 0.0, "Dy": 0.01}, "lowest_empty_state_shares": {"O": 0.52, "Si": 0.02, "Hf": 0.34, "Lu": 0.05, "Dy": 0.06}, "threshold_shift_V": 0.049, "largest_force_left_eV_per_angstrom": 0.099, "dopants": {"Dy": {"effective_coordination_number": 5.35, "oxygen_bond_angstrom": 2.242, "share_of_its_oxygens_on_Si": 0.35, "share_of_its_oxygens_on_Hf": 0.7}, "Lu": {"effective_coordination_number": 5.39, "oxygen_bond_angstrom": 2.225, "share_of_its_oxygens_on_Si": 0.53, "share_of_its_oxygens_on_Hf": 0.58}}, "Si_O_Si_bridges": 41, "oxygens_on_one_Si": 14, "O_O_bonds": 0}, "HSE06_on_that_structure": {"vacuum_step_hafnia_less_silica_eV": -1.104, "slab_gap_eV": 5.289}, "structure_from_the_learned_potentials": {"cell_angstrom": [10.5, 10.5, 29.0], "elements": "O Si Si Si O O O Si O O O O O O O Si O O Si Si O O Si O O Si O O Si O Si O Si O Si O O O Si O O O O O Si Si O O O Si O O O O Si O O Si O O O O O Si O Si O Si Si Si O O O O Hf O O O Hf Hf O Hf O Hf Hf O O Hf O O O O Hf O O O O Hf Hf O O O Hf O O Hf O O O O Hf O Hf Hf O O Hf Hf Hf O O O O O O O O O Hf O O Hf Hf Hf Hf O O O O Hf O O O O O O Lu Lu O O O Dy O Dy O O Dy Lu O O O Lu O Dy", "tags": "00010101100101010011101101110001011110000001000010010101011110101100010112121211111222221212111212222222112122211212121121221211112122121122211111111111111111111111", "positions_angstrom": [[7.743, 0.365, 5.517], [9.655, 6.299, 8.136], [7.18, 1.645, 6.392], [8.443, 7.068, 10.867], [1.966, 5.513, 5.72], [2.796, 3.908, 9.647], [10.245, 7.582, 7.351], [2.243, 9.174, 10.291], [1.017, 10.29, 10.802], [6.762, 8.245, 5.323], [7.498, 1.3, 7.97], [9.826, 1.967, 10.614], [8.402, 5.485, 7.486], [8.855, 0.336, 12.249], [0.429, 5.288, 8.058], [9.162, 1.925, 12.172], [3.124, 0.401, 6.744], [3.268, 7.054, 7.482], [4.476, 6.681, 13.646], [2.602, 3.591, 11.203], [6.944, 7.117, 10.306], [9.973, 4.476, 5.766], [5.666, 6.303, 10.868], [5.107, 7.128, 12.188], [5.882, 6.712, 7.31], [9.53, 6.265, 13.447], [8.782, 8.521, 11.442], [7.352, 10.211, 10.05], [1.796, 0.036, 7.614], [5.55, 1.588, 6.193], [4.544, 6.226, 8.068], [1.907, 7.62, 10.814], [3.195, 3.532, 8.16], [9.423, 6.647, 9.679], [3.814, 1.142, 15.363], [5.002, 5.327, 14.334], [3.82, 3.357, 12.178], [1.057, 1.199, 8.508], [6.973, 10.341, 8.519], [4.412, 6.795, 5.184], [4.245, 4.676, 7.686], [9.366, 8.758, 5.332], [4.045, 2.17, 8.269], [6.073, 4.862, 11.34], [7.913, 9.271, 5.912], [8.308, 4.665, 6.088], [7.144, 5.593, 5.285], [2.264, 9.379, 8.659], [5.183, 0.335, 15.706], [2.872, 6.86, 5.904], [5.365, 10.351, 8.161], [4.584, 6.42, 9.669], [7.734, 9.245, 7.561], [3.595, 9.692, 10.926], [6.051, 6.814, 5.698], [1.772, 2.137, 11.158], [7.751, 3.126, 6.062], [7.807, 9.821, 11.569], [0.162, 7.936, 16.665], [8.266, 0.883, 15.89], [0.527, 6.787, 12.918], [1.903, 3.441, 7.148], [8.617, 6.063, 12.14], [0.908, 4.65, 6.625], [9.469, 5.019, 14.44], [1.845, 6.474, 11.976], [0.64, 10.018, 6.643], [0.274, 8.526, 6.152], [4.538, 0.976, 7.311], [0.746, 1.314, 10.132], [1.712, 7.989, 5.514], [6.513, 9.759, 12.467], [8.014, 8.266, 16.659], [2.195, 5.841, 21.995], [10.484, 9.35, 19.631], [10.168, 2.345, 21.788], [3.751, 2.688, 15.716], [2.196, 9.341, 21.998], [9.336, 9.758, 16.185], [4.838, 5.926, 19.551], [0.729, 5.567, 17.99], [10.08, 5.659, 19.728], [6.399, 3.302, 15.0], [3.662, 9.34, 23.395], [6.326, 0.597, 22.294], [7.441, 2.348, 21.996], [4.913, 5.846, 21.811], [6.326, 7.595, 22.294], [5.63, 2.949, 17.786], [4.956, 0.594, 23.768], [1.701, 4.926, 11.578], [7.772, 4.097, 23.812], [7.417, 4.126, 18.414], [6.093, 4.149, 20.137], [8.784, 4.181, 19.898], [7.438, 9.346, 21.999], [4.772, 8.015, 14.51], [3.661, 2.339, 23.396], [8.918, 2.345, 23.376], [10.211, 7.595, 23.743], [7.77, 0.598, 23.811], [10.167, 5.844, 21.788], [3.66, 5.84, 23.393], [4.913, 9.345, 21.812], [0.66, 7.468, 19.992], [1.083, 8.146, 14.601], [2.513, 7.589, 23.812], [2.78, 0.244, 16.323], [2.514, 4.09, 23.811], [4.957, 7.591, 23.769], [1.082, 0.59, 22.276], [3.548, 4.361, 19.723], [1.76, 0.706, 17.993], [1.082, 4.09, 22.274], [3.698, 7.227, 18.544], [2.513, 0.59, 23.816], [4.816, 2.521, 19.742], [8.918, 5.844, 23.376], [2.123, 3.92, 18.359], [5.883, 5.553, 17.775], [10.212, 4.092, 23.744], [1.846, 9.224, 18.494], [10.209, 0.595, 23.744], [4.957, 4.094, 23.77], [6.217, 7.322, 20.136], [4.914, 2.347, 21.813], [5.959, 0.968, 19.834], [8.076, 2.22, 18.395], [1.85, 7.298, 17.798], [0.842, 0.613, 20.098], [2.196, 2.339, 21.998], [7.281, 8.081, 18.616], [1.081, 7.591, 22.274], [8.917, 9.344, 23.376], [4.948, 4.224, 16.218], [7.44, 5.845, 21.997], [3.192, 4.901, 17.008], [3.122, 1.974, 18.751], [7.772, 7.595, 23.81], [6.326, 4.096, 22.294], [10.167, 9.345, 21.788], [0.882, 4.074, 20.094], [0.778, 2.483, 17.793], [0.255, 9.988, 14.768], [9.41, 7.546, 14.459], [10.276, 2.135, 13.345], [8.494, 2.985, 14.963], [9.133, 6.364, 16.381], [10.236, 0.001, 17.813], [2.158, 9.111, 13.299], [8.382, 4.356, 16.687], [4.476, 9.593, 12.836], [2.904, 6.546, 13.224], [6.603, 0.896, 17.532], [2.538, 7.686, 15.958], [7.867, 2.771, 12.65], [4.373, 8.851, 16.505], [5.781, 3.588, 12.908], [3.38, 0.9, 13.813], [5.884, 9.299, 17.914], [8.559, 6.387, 18.549], [1.34, 0.582, 13.125], [8.538, 9.307, 19.396], [9.844, 2.292, 19.555]]}, "structure_after_r2SCAN": {"cell_angstrom": [10.5, 10.5, 29.0], "elements": "O Si Si Si O O O Si O O O O O O O Si O O Si Si O O Si O O Si O O Si O Si O Si O Si O O O Si O O O O O Si Si O O O Si O O O O Si O O Si O O O O O Si O Si O Si Si Si O O O O Hf O O O Hf Hf O Hf O Hf Hf O O Hf O O O O Hf O O O O Hf Hf O O O Hf O O Hf O O O O Hf O Hf Hf O O Hf Hf Hf O O O O O O O O O Hf O O Hf Hf Hf Hf O O O O Hf O O O O O O Lu Lu O O O Dy O Dy O O Dy Lu O O O Lu O Dy", "tags": "00010101100101010011101101110001011110000001000010010101011110101100010112121211111222221212111212222222112122211212121121221211112122121122211111111111111111111111", "positions_angstrom": [[7.743, 0.365, 5.517], [9.655, 6.299, 8.136], [7.18, 1.645, 6.392], [8.4, 7.12, 10.812], [1.966, 5.513, 5.72], [2.753, 3.93, 9.62], [10.245, 7.582, 7.351], [2.216, 9.17, 10.282], [0.979, 10.289, 10.768], [6.762, 8.245, 5.323], [7.498, 1.3, 7.97], [9.794, 1.986, 10.551], [8.402, 5.485, 7.486], [8.857, 0.378, 12.21], [0.429, 5.288, 8.058], [9.118, 1.977, 12.102], [3.124, 0.401, 6.744], [3.268, 7.054, 7.482], [4.418, 6.739, 13.554], [2.533, 3.603, 11.168], [6.911, 7.203, 10.232], [9.973, 4.476, 5.766], [5.643, 6.393, 10.826], [5.092, 7.227, 12.136], [5.882, 6.712, 7.31], [9.453, 6.267, 13.341], [8.762, 8.551, 11.428], [7.338, 10.237, 10.052], [1.796, 0.036, 7.614], [5.55, 1.588, 6.193], [4.544, 6.226, 8.068], [1.842, 7.617, 10.753], [3.195, 3.532, 8.16], [9.414, 6.689, 9.659], [3.651, 1.212, 15.16], [4.966, 5.382, 14.208], [3.773, 3.407, 12.113], [1.057, 1.199, 8.508], [6.973, 10.341, 8.519], [4.412, 6.795, 5.184], [4.245, 4.676, 7.686], [9.366, 8.758, 5.332], [4.045, 2.17, 8.269], [6.037, 4.944, 11.276], [7.913, 9.271, 5.912], [8.308, 4.665, 6.088], [7.144, 5.593, 5.285], [2.264, 9.379, 8.659], [4.995, 0.374, 15.509], [2.872, 6.86, 5.904], [5.365, 10.351, 8.161], [4.537, 6.476, 9.654], [7.734, 9.245, 7.561], [3.571, 9.672, 10.913], [6.051, 6.814, 5.698], [1.732, 2.142, 11.117], [7.751, 3.126, 6.062], [7.79, 9.852, 11.57], [-0.017, 8.025, 16.543], [8.082, 0.905, 15.736], [0.463, 6.776, 12.845], [1.903, 3.441, 7.148], [8.539, 6.068, 12.043], [0.908, 4.65, 6.625], [9.39, 5.033, 14.342], [1.781, 6.464, 11.905], [0.64, 10.018, 6.643], [0.274, 8.526, 6.152], [4.538, 0.976, 7.311], [0.714, 1.315, 10.106], [1.712, 7.989, 5.514], [6.512, 9.795, 12.488], [7.828, 8.27, 16.462], [1.968, 5.932, 21.761], [10.296, 9.436, 19.396], [9.941, 2.437, 21.554], [3.595, 2.754, 15.511], [1.969, 9.433, 21.764], [9.13, 9.77, 15.991], [4.636, 5.996, 19.336], [0.508, 5.637, 17.757], [9.865, 5.726, 19.514], [6.302, 3.317, 14.9], [3.435, 9.431, 23.161], [6.099, 0.688, 22.059], [7.214, 2.44, 21.762], [4.687, 5.938, 21.577], [6.099, 7.686, 22.06], [5.43, 3.002, 17.604], [4.73, 0.685, 23.534], [1.601, 4.912, 11.532], [7.545, 4.188, 23.578], [7.225, 4.178, 18.241], [5.87, 4.233, 19.922], [8.58, 4.244, 19.723], [7.212, 9.438, 21.764], [4.653, 8.053, 14.458], [3.435, 2.431, 23.161], [8.692, 2.436, 23.142], [9.984, 7.687, 23.509], [7.543, 0.689, 23.577], [9.94, 5.936, 21.554], [3.434, 5.932, 23.159], [4.686, 9.437, 21.578], [0.467, 7.54, 19.748], [0.936, 8.192, 14.485], [2.287, 7.681, 23.578], [2.575, 0.328, 16.085], [2.287, 4.182, 23.577], [4.73, 7.683, 23.535], [0.855, 0.682, 22.042], [3.322, 4.448, 19.497], [1.546, 0.788, 17.75], [0.855, 4.181, 22.04], [3.536, 7.321, 18.316], [2.286, 0.681, 23.582], [4.587, 2.595, 19.52], [8.692, 5.935, 23.142], [1.916, 3.991, 18.119], [5.692, 5.599, 17.564], [9.985, 4.183, 23.51], [1.686, 9.322, 18.289], [9.982, 0.686, 23.51], [4.73, 4.185, 23.536], [6.006, 7.394, 19.912], [4.688, 2.438, 21.578], [5.728, 1.048, 19.63], [7.87, 2.278, 18.222], [1.65, 7.377, 17.659], [0.64, 0.7, 19.869], [1.969, 2.43, 21.764], [7.086, 8.146, 18.404], [0.854, 7.683, 22.04], [8.69, 9.436, 23.142], [4.784, 4.284, 16.044], [7.214, 5.937, 21.763], [3.005, 4.952, 16.785], [2.902, 2.051, 18.515], [7.545, 7.686, 23.576], [6.099, 4.187, 22.06], [9.94, 9.436, 21.554], [0.666, 4.149, 19.856], [0.563, 2.565, 17.538], [0.075, 10.018, 14.619], [9.28, 7.562, 14.317], [10.197, 2.212, 13.297], [8.404, 3.0, 14.877], [9.012, 6.383, 16.247], [10.049, 0.071, 17.593], [2.071, 9.132, 13.238], [8.271, 4.385, 16.564], [4.443, 9.656, 12.822], [2.87, 6.54, 13.105], [6.412, 0.969, 17.33], [2.358, 7.721, 15.818], [7.804, 2.808, 12.528], [4.138, 8.938, 16.394], [5.738, 3.624, 12.805], [3.264, 0.97, 13.605], [5.716, 9.388, 17.73], [8.338, 6.435, 18.372], [1.21, 0.585, 13.035], [8.352, 9.367, 19.162], [9.662, 2.374, 19.33]]}, "notes_on_the_results": {"known_limit": "Where our DFT code holds a lanthanide's 4f shell in the core, it uses pslibrary's PAW files with an added f projector. That projector was set by agreement with VASP, so a repeat in VASP isn't wholly independent. "}, "run_times": ["melt and quench of 2 cells with the learned potential PET-MAD, 64 runs (164 atoms): 3,044 to 5,144 s each on 4 vCPUs (AMD EPYC).", "r²SCAN relaxation in our DFT code, 128 runs (164 atoms): 127 to 1,263 s each on 16 vCPUs (AMD EPYC, Intel Xeon).", "HSE06 single point in our DFT code, 4 runs (164 atoms): 567 to 900 s each on 16 vCPUs (AMD EPYC)."]}